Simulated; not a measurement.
{"formula": "FrRb2Au3Sb2", "space_group": "R-3m", "property": "Mössbauer parameters", "of": {"nucleus": "197Au"}, "method": {"name": "r²SCAN+rVV10", "program": "dft", "known_error": "Those of linear gold(I) were 11 to 38% too small, and those of square-planar gold(III) up to 1.9 mm/s off, most of all where the measured one is near zero."}, "notes": ["Spin–orbit coupling is left out, which can move the gradients at and beside Au and Sb. In our tests it moved some heavy elements' by next to nothing, and Bi's in Bi₂Se₃ by over half.", "The line was fitted to shifts from −1.47 to +2.45 mm/s, so one outside that range may be further off.", "The remaining notes are on the crystal's structure and ground state.", "Nearly all the compounds of Fr from which the hull is built are copies of like elements' compounds, so a missing competing phase is likelier than usual.", "The gap in r²SCAN+rVV10 is typically 20 to 30% too narrow, by our tests."], "values": {"sites": {"Au": {"isomer_shift_mm_per_s": null, "quadrupole_splitting_mm_per_s": -4.75, "Vzz_1e21_V_per_m2": -44.7, "asymmetry": 0.12, "Vzz_axis": "towards a neighbouring Sb"}}}, "structure": {"cell": {"a": 6.511, "c": 21.9}, "sites": [["Fr", "3a", 0, 0, 0], ["Rb", "6c", 0, 0, 0.4197], ["Au", "9d", 0.5, 0, 0.5], ["Sb", "6c", 0, 0, 0.2527]], "relaxed_in": "r²SCAN+rVV10", "starting_structure": "a guess, made by putting other elements into another crystal's structure, with its cell estimated from like compounds, by learned potentials and a fit to DFT's volumes"}, "ground_state": {"method": "r²SCAN+rVV10", "program": "dft", "energy_above_hull_meV_per_atom": 0, "magnetic_order": "none"}, "notes_on_the_results": {"notes": ["The parameters are for atoms at rest. Velocities are for the γ ray of 77.3 keV. The splitting has the sign of eQVzz, for the ground level's tabulated quadrupole moment Q of +547 mb (Stone, IAEA, INDC(NDS)-0833, 2021).", "At Au the isomer shift comes out as +3.03 mm/s.", "By Löwdin's projections in the DFT code, Au's d orbitals hold 9.80 electrons, and dxy + dx²−y² − (dxz + dyz)/2 − dz² is +0.13, with z along the axis of Vzz. These counts move charge from anions to cations, so they compare only between sites with like neighbours, and to about 0.03 electron. A positive imbalance makes Vzz more positive, but uneven p orbitals, which aren't counted, often outweigh it.", "The isomer shift is against a source in Pt, from the density at the nucleus by a straight line that is fitted to the measured shifts of 12 sites. It misses those by nearly a fifth of their range, so the shift isn't given as a value."]}, "run_times": {"this_property": ["r²SCAN+rVV10 single point with electric field gradients (8 atoms, 196 k-points): 30 s on 4 vCPUs (Intel Xeon).", "r²SCAN+rVV10 single point (8 atoms, 196 k-points): 56 s on 4 vCPUs (Intel Xeon).", "Together these used 5.7 vCPU-minutes."]}}